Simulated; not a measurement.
{"formula": "CuScSn2S5", "space_group": "Cmc2_1", "property": "Bader charges", "method": {"name": "r²SCAN, with Bader's analysis of the density", "program": "our DFT code", "known_error": "In our tests on over 100 crystals, our DFT code's and VASP's mean charges of an element differed by 0.01 e in the median, and by about 0.3 e at most, in perchlorates, where our DFT code's match a calculation with all the electrons."}, "notes": ["Sites are numbered by element in the order of the structure's list, and are given only where an element's atoms differ by 0.05 e or more.", "A Bader charge is not an oxidation state: in a salt it's usually smaller, and in an alloy it also counts how the atoms share the space.", "Our own script averages the atoms' charges, and gives any maximum of the density on a bond between two like atoms of a non-metal or metalloid to those atoms.", "The values leave out spin–orbit coupling.", "The remaining notes are on the crystal's structure and ground state.", "r²SCAN puts Cu's and Ag's filled d levels too high, so such a compound's gap is typically 0.6 to 1.1 eV too narrow, and can close."], "structure": {"cell": {"a": 3.697, "b": 16.913, "c": 12.879}, "sites": [["Cu", "4a", 0, 0.0802, 0], ["Sc", "4a", 0, 0.2968, 0.3698], ["Sn", "4a", 0, 0.3527, 0.0975], ["Sn", "4a", 0, 0.4395, 0.784], ["S", "4a", 0, 0.0221, 0.1571], ["S", "4a", 0, 0.1385, 0.3765], ["S", "4a", 0, 0.2091, 0.7237], ["S", "4a", 0, 0.2167, 1.001], ["S", "4a", 0, 0.4457, 0.402]], "relaxed_in": "r²SCAN", "starting_structure": "a calculated one from the Alexandria database"}, "values": {"mean_charges_e": {"Cu": 0.57, "Sc": 1.85, "Sn": 1.35, "S": -1.02}, "charges_of_unlike_sites_e": {"Sn1": 1.1, "Sn2": 1.6, "S1": -0.86, "S2": -0.97, "S3": -1.16, "S4": -1.11, "S5": -1.02}, "mean_basin_volumes_Å3": {"Cu": 13.6, "Sc": 10.2, "Sn": 20.9, "S": 27.1}}, "ground_state": {"method": "r²SCAN", "program": "our DFT code", "energy_above_hull_meV_per_atom": 81, "magnetic_order": "none"}, "run_times": {"this_property": ["Our DFT code, r²SCAN single point with Bader charges (18 atoms, 120 k-points): 57 s on 4 vCPUs (AMD EPYC)."]}}